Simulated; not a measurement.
{"formula": "Ca2GaSbO6", "space_group": "P2_1/c", "property": "band gap", "method": {"name": "HSE06, without phonons or spin–orbit coupling, but for the values that name the coupling", "program": "dft"}, "notes": ["The change that spin–orbit coupling makes to the gap is from HSE06 made self-consistent with it.", "Coordinates of k are in the reciprocal axes of the conventional cell."], "values": {"band_gap_eV": 4.28, "gap_type": "indirect", "valence_top_at": "zone-boundary point k = (0.5, 0.5, −0.5)", "conduction_bottom_at": "Γ", "least_direct_gap_eV": 4.39, "least_direct_gap_at": "Γ", "band_gap_with_spin_orbit_eV": 4.28, "least_direct_gap_with_spin_orbit_eV": 4.39}, "structure": {"cell": {"a": 5.403, "b": 5.51, "c": 9.382, "beta": 124.98}, "sites": [["Ca", "4e", 0.2378, 0.0476, 0.7492], ["Ga", "2a", 0, 0, 0], ["Sb", "2d", 0.5, 0, 0.5], ["O", "4e", 0.1601, 0.2058, 0.4551], ["O", "4e", 0.2505, 0.7072, 0.454], ["O", "4e", 0.3372, 0.0256, 0.25]], "relaxed_in": "r²SCAN", "starting_structure": "a calculated one from the Alexandria database"}, "ground_state": {"method": "r²SCAN", "program": "dft", "energy_above_hull_meV_per_atom": 0, "band_gap_eV": 3.28, "band_gap_with_spin_orbit_eV": 3.29, "magnetic_order": "none"}, "notes_on_the_results": {"on_the_method": {"known_error": "In our tests on crystals other than halides to which it gave 4 to 6 eV, HSE06 missed 14 measured band gaps by 0.4 eV on average, nearly always too narrow, and 28 edges of absorption by as much, either way."}}, "run_times": {"this_property": ["HSE06 single point with band energies, 2 runs (20 atoms): 20 s (18 k-points, bands at 1 k-point) and 22 s (24 k-points, bands at 5 k-points) on 16 vCPUs (AMD EPYC).", "HSE06+SOC single point with band energies (20 atoms, 18 k-points, bands at 1 k-point): 2.1 min on 16 vCPUs (AMD EPYC).", "Together these used 45 vCPU-minutes."]}}